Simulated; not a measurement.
{"formula": "CeOs4P12", "space_group": "Im-3", "property": "effective masses", "method": {"name": "r²SCAN without spin–orbit coupling or phonons, as the bare bands' conductivity masses, averaged over each edge's carriers at 300 K", "program": "The DFT code and BoltzTraP2 26.3.1", "known_error": "We have no test on magnets or on bands as narrow as its electrons', whose masses depend strongly on the functional, and whose real carriers often hop as small polarons."}, "notes": ["The distance to the next band is the least at one k-point, among the states within 0.1 eV of the edge.", "Spin–orbit coupling on its heavy atoms can change the masses markedly.", "The moments are held in their order, which a real crystal may have lost at 300 K. Another order, even of nearly the same energy, can halve or double a heavy mass.", "The remaining notes are on the crystal's structure and ground state.", "r²SCAN leaves the 4f electron of trivalent Ce at the Fermi level, which can make an insulator a metal. A partly filled 4f shell has several states in r²SCAN, and a calculation can end in one that is up to 0.1 eV per atom above the lowest.", "In our tests on intermetallic compounds and pnictides of trivalent Ce, HSE06 closed so narrow a gap in about half, and widened it in most others. So the gap in r²SCAN can be too wide as well as too narrow, and the crystal may be a metal.", "r²SCAN can choose the wrong magnetic order, or give one to a crystal that really has none."], "caution": "Some of these results are doubtful; see the notes after them.", "values": {"electron_mass_mₑ": 4.7, "electron_density_of_states_mass_mₑ": 12, "effective_density_of_conduction_states_at_300_K_per_cm3": 1.1e+21, "distance_to_the_next_conduction_band_of_its_spin_eV": 0.0, "hole_mass_mₑ": 0.32, "hole_density_of_states_mass_mₑ": 0.3, "effective_density_of_valence_states_at_300_K_per_cm3": 4.1e+18, "distance_to_the_next_valence_band_of_its_spin_eV": 0.15}, "structure": {"cell": {"a": 8.09}, "sites": [["Ce", "2a", 0, 0, 0], ["Os", "8c", 0.25, 0.25, 0.25], ["P", "24g", 0, 0.1432, 0.3557]], "relaxed_in": "r²SCAN", "starting_structure": "a calculated one from the Materials Project"}, "ground_state": {"method": "r²SCAN", "program": "dft", "energy_above_hull_meV_per_atom": 0, "magnetic_order": "antiferromagnetic"}, "notes_on_the_results": {"notes": ["HSE06 leaves no gap, so the real crystal may be a semimetal without these band edges.", "The conduction band may be cerium's 4f, which r²SCAN misplaces.", "The magnetic cell is twice as large as the crystal's primitive cell. That folds the bands, so the next band can be the same one, brought from another wavevector.", "The remaining notes are on the crystal's structure and ground state.", "The ground state's band edges weren't searched for again with spin–orbit coupling, so its gap with that may be too wide."]}, "run_times": {"this_property": ["r²SCAN single point with band energies, 7 runs (34 atoms, 108 k-points, spin-polarised): from 30 s (bands at 1 k-point) to 3.7 min (bands at 320 k-points) on 16 vCPUs (AMD EPYC), summing to 14 min.", "BoltzTraP2, band interpolation and Boltzmann transport (34 atoms, 16 bands, 324 irreducible k-points): 11 s on 4 vCPUs (AMD EPYC).", "Together these used 3.8 vCPU-hours."]}}